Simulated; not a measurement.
{"formula": "Sr2CrSbO6", "space_group": "I4/m", "property": "lattice thermal conductivity", "of": {"temperature_K": 300}, "method": {"name": "the phonons' Boltzmann equation by relaxation times, with three-phonon and isotope scattering but none by spins, and wave-like tunnelling between branches, on forces from r²SCAN+U", "program": "The DFT code and phono3py 4.13, with our own scripts for the force constants", "known_error": "In our tests near 300 K, some in PBEsol, crystals that were too anharmonic for this method or had imaginary modes came out at 0.3 to 4 times the measured value."}, "notes": ["The crystal is taken as perfectly ordered, and any mixing of its elements on one kind of site, as in a solid solution, would usually lower the conductivity, and greatly if their masses differ widely.", "The forces are those of the antiferromagnetic state that was calculated, at 0 K. Heat that the spins carry is left out, and so is their scattering of phonons. That scattering would lower the lattice's part, above all where the spins are disordered. In our test at 300 K, MnF₂, MnO and MnTe, and NiO and Fe₂O₃ with a U, came out at 0.7 to 1.4 times their measured conductivities, but Cr₂O₃ at 3.4 times.", "An element's sites are numbered in the order in which the structure lists them.", "Wavevectors q are in the reciprocal axes of the conventional cell.", "The values leave out spin–orbit coupling.", "The remaining notes are on the crystal's structure and ground state.", "In our tests on oxides, the gap in r²SCAN with a U missed measured ones by 0.5 eV on average, and was about as often too wide as too narrow.", "r²SCAN+U can choose the wrong magnetic order, or give one to a crystal that really has none."], "caution": "Some of these results are doubtful; see the notes after them.", "structure": {"cell": {"a": 5.545, "c": 7.963}, "sites": [["Sr", "4d", 0, 0.5, 0.25], ["Cr", "2a", 0, 0, 0], ["Sb", "2b", 0, 0, 0.5], ["O", "4e", 0, 0, 0.2514], ["O", "8h", 0.2138, 0.289, 0]], "relaxed_in": "r²SCAN+U (U = 1 eV on Cr)", "starting_structure": "a calculated one from the Materials Project"}, "values": {"conductivity_W_per_m_K": null}, "ground_state": {"method": "r²SCAN+U", "program": "dft", "energy_above_hull_meV_per_atom": 0, "magnetic_order": "antiferromagnetic"}, "notes_on_the_results": {"notes": ["The conductivity isn't settled, since the fitted force constants give imaginary phonons, among them one of 18i cm⁻¹ at q = (1/12, 1/12, 0) (in the Brillouin zone of I4/m), with 69% of its kinetic energy on O (36% on O1 and 32% on O2) and 20% on Sr, so the crystal may be unstable at 0 K in this method, though the error from the fit or the k-points can be as large in a soft mode.", "With the imaginary modes simply left out, phono3py gives 2.1 W/(m K) at 300 K, as a mean over directions, with principal values from 1.9 to 2.5. That is by relaxation times and tunnelling, and without four-phonon scattering. It may be far off, and counts as no value. In our test in DFT, five real crystals with modes of up to 110i cm⁻¹ came out at 0.3 to 1.9 times their measured conductivities.", "Its harmonic spectrum, by frozen waves, leaves it unsettled whether any mode is imaginary. The lowest came out at 2i cm⁻¹ at q = (1/8, 1/8, 0)."]}, "run_times": {"this_property": ["Drawing of randomly displaced supercells: 3 s on 4 vCPUs (AMD EPYC).", "r²SCAN+U single point, 68 runs (spin-polarised): from 17 s (80 atoms, 4 k-points) to 59 s (100 atoms, 2×2×2 k-mesh) on 16 vCPUs (AMD EPYC), summing to 33 min.", "PBEsol+U single point, 2 runs (20 atoms, spin-polarised): 7 s (36 k-points) and 19 s (150 k-points) on 4 vCPUs (AMD EPYC).", "PBEsol+U relaxation (20 atoms, 36 k-points, spin-polarised, 5 steps): 10 s on 16 vCPUs (AMD EPYC).", "PBEsol+U single point with band energies, 2 runs (20 atoms, 150 k-points, spin-polarised): 10 s (bands at 16 k-points) and 13 s (bands at 54 k-points) on 16 vCPUs (AMD EPYC).", "PBEsol+U DFPT permittivity and Born charges with their ground state (20 atoms, 64 k-points, further k-points of its own for the field's response, spin-polarised): 23 s on 16 vCPUs (AMD EPYC).", "phono3py, harmonic phonons, after a fit of force constants to given forces (10 atoms, 810 q-points): 40 s on 16 vCPUs (AMD EPYC).", "phono3py, phonon Boltzmann transport by relaxation times with three-phonon scattering, after a fit of force constants to given forces (10 atoms, 810 q-points): 2.2 min on 16 vCPUs (AMD EPYC).", "Together these used 9.8 vCPU-hours."]}}